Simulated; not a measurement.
{"formula": "MnPd8Sn2", "space_group": "Immm", "property": "magnetic ground state among collinear orders", "method": {"name": "r²SCAN", "program": "dft", "known_error": "On metals of V to Ni other than oxides and halides in our tests, it told rightly whether a magnet has a net moment or is an antiferromagnet in 82 of 96, made strong magnets' net moments 14% too large on average, and gave moments to 13 of 22 that have no magnetic order. Its competing phases and elements may have used any of our builds. Put on one zero, their energies agreed within 0.13 meV per atom in nine of ten, but about one magnetic run in fifty ended in another state."}, "notes": ["The moments are spins alone, and a site's is that within a sphere whose radius is about 0.4 of its atom's shortest bond.", "A label such as Pd2 counts that element's sites, in the structure's order.", "The values with spin–orbit coupling rest on a further run, with no atom moved and the spins started along c. All the others leave it out.", "Plain r²SCAN's moments in the antiferromagnetic metals that we tested were about right where the measured ones are large, but 1 to 2 μB too high where those are about 2 μB or less. Plain r²SCAN also gives moments, small or large, to many metals that have no magnetic order."], "caution": "Some of these results are doubtful; see the notes after them.", "values": {"magnetic_order": "antiferromagnetic", "kind_of_order_is_decided_in_this_method": true, "net_moment_μB_per_formula_unit": 0.0, "site_moments_μB": {"Mn": [4.23, -4.23], "Pd2": [0.09, -0.09]}, "with_spin_orbit": {"sizes_of_spin_moments_μB": {"Mn": 4.22}}, "without_it_on_the_same_k_points": {"sizes_of_spin_moments_μB": {"Mn": 4.22}}, "list_of_orders": [{"order": "the ground state's order (spins opposed in none of the Mn–Mn pairs at 4.13 Å, none at 7.25 Å and all at 7.32 Å)", "energy_meV_per_magnetic_atom": -14.2}, {"order": "spins opposed in none of the Mn–Mn pairs at 4.13 Å, all at 7.25 Å and half at 7.32 Å", "energy_meV_per_magnetic_atom": -9.9}, {"order": "parallel spins", "energy_meV_per_magnetic_atom": 0}, {"order": "spins opposed in all of the Mn–Mn pairs at 4.13 Å, all at 7.25 Å and half at 7.32 Å", "energy_meV_per_magnetic_atom": 1.1}]}, "structure": {"cell": {"a": 4.116, "b": 7.259, "c": 12.062}, "sites": [["Mn", "2a", 0, 0, 0], ["Pd", "4h", 0, 0.2148, 0.5], ["Pd", "4j", 0.5, 0, 0.1501], ["Pd", "8l", 0, 0.2648, 0.1603], ["Sn", "4i", 0, 0, 0.319]], "relaxed_in": "r²SCAN", "starting_structure": "a calculated one from the Alexandria database"}, "ground_state": {"method": "r²SCAN", "program": "dft", "energy_above_hull_meV_per_atom": 46}, "notes_on_the_results": {"notes": ["By their coarse meshes of k-points, the list's energies can be several meV off.", "Spins are parallel out to 7.26 Å, and opposed in all of the Mn–Mn pairs at 7.33 Å and in none at 8.23 Å. The spins form alternating (001) layers, 6.0 Å apart.", "This is the lowest state found from five collinear starts. The list's distances and energies, per Mn, are from rougher runs with fewer k-points, on the structure relaxed from parallel spins. With the two compared states relaxed and with the full k-points, this state lies 16.7 meV per Mn below parallel spins. The list leaves out further states, from +9.2 up."]}}